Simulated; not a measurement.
{"material": "amorphous Nb₀.₈Hf₀.₂O₂.₄ on 4H-SiC", "family": "amorphous insulators on GaN and silicon carbide", "design": {"channel": "4H-SiC", "host": "Nb", "guest": "Hf", "share": 0.2, "nitrogen": 0}, "what": "band alignment of amorphous Nb₀.₈Hf₀.₂O₂.₄ on 4H-SiC(0001)", "method": "The line-up is the mean of 10 stacks in r²SCAN, and the insulator's edges are the median of 6 vibrating cells in dielectric-dependent PBE0. All were quenched with the learned potential PET-MAD. The channel's edges are HSE06's, with spin–orbit coupling. The code is our DFT code, but for the channel's lattice and spin–orbit shift and the permittivity, which are VASP's. The interfaces are abrupt, with no interlayer. A stack has a gap if r²SCAN gives it over 0.3 eV at its one k-point. The others are averaged in, and the barriers are unsound if they are the majority. The optical permittivity is from r²SCAN in VASP.", "check_against_measurements": {"summary": "Barriers for holes were compared with 18 photoemission values from three groups, mostly of simple oxides on GaN. A change of insulator within one group's values was 0.63 eV off, against 1.03 eV for predicting no change, but among the metal oxides alone it was hardly better than predicting no change. Barriers for electrons failed the same check (1.6 eV off, no better than no change), and oxynitrides, the interface's own dipole and the other properties are unchecked.", "properties": {"barrier for holes": {"bar": "missed, with an error in a change of 0.63 eV, where 0.5 was allowed and predicting no change gives 1.03", "least_change_taken_as_resolved": "0.65 eV"}}, "failed": {"barrier for electrons": "an error in a change of 1.63 eV, against a bar of 0.50 and 1.60 for predicting no change"}}, "known_limit": "Against 12 measured cases on GaN and SiC, ten of this method's conduction edges were within about 0.8 eV, as often high as low. MgO's was about 3 eV too low, and that of an oxide of Al and Ti 1.5 eV too high. So a change in the barrier for electrons between insulators was no better than predicting none.", "caveats": ["By our own rule, a cell is partly crystallised if its cations' strongest Bragg peak is over half a perfect crystal's. Glassy ones have 0.15 to 0.4 of it, and some lie between.", "The hybrid's gaps of these glasses can miss those of real films by about 2 eV either way. Silica's is 9.9 eV against a measured 8.9 (Afanas'ev and Stesmans, 2000), and MgO's barriers on GaN are 2.3 eV for holes and 0.1 for electrons, against a measured 1.2 and 2.8 (Supardan and colleagues, 2019)."], "percent_of_stacks_with_a_gap": 100.0, "channel_gap_ev": 3.137, "values": {"electron_barrier_ev": -0.248, "hole_barrier_ev": 2.25, "insulator_gap_ev": 5.139}, "standard_errors_of_sampling": {"electron_barrier_ev": 0.129, "hole_barrier_ev": 0.14, "insulator_gap_ev": 0.23}, "partly_crystallised_but_counted_with_the_rest": {"stacks": "0 of 10", "cells_of_the_glass": "0 of 6"}, "definitions": "The barrier for holes is the channel's valence edge less the insulator's, and that for electrons is the insulator's conduction edge less the channel's. By our own rule, the glass's valence edge passes over one filled level for every 20 anions, which in oxides usually puts it 0.2 to 0.7 eV under the highest, and with nitrogen can put it further. Its conduction edge passes over up to as many empty levels that are spread over fewer than ten atoms.", "run_times": ["r²SCAN and HSE06 on the channel's crystal in our DFT code (8 atoms): 8 s on 16 vCPUs (Intel Xeon).", "melt, quench and vibrations of the glass with PET-MAD, 6 runs (102 atoms): 2,470 to 2,648 s each on 4 vCPUs (AMD EPYC).", "r²SCAN relaxation of the glass in our DFT code, 6 runs (102 atoms): 309 to 752 s each on 16 vCPUs (AMD EPYC, Intel Xeon).", "levels of the glass in our DFT code, once with HSE06 and twice with dielectric-dependent PBE0, 6 runs (102 atoms): 361 to 757 s each on 16 vCPUs (AMD EPYC, Intel Xeon).", "melt and quench of the insulator on the channel with PET-MAD, 10 runs (265 atoms): 871 to 1,780 s each on 16 vCPUs (AMD EPYC, Intel Xeon).", "r²SCAN relaxation of the stack in our DFT code, 10 runs (361 atoms): 284 to 570 s each on 16 vCPUs (Intel Xeon)."]}